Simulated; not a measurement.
{"material": "amorphous Si₄O₅N₂", "defect": "H in place of O", "method": "These results are calculated by density functional theory, in the hybrid HSE06 unless a key names another functional. The film is modelled by 6 periodic cells, with no surface, which were chosen from 32 for a low energy, a wide gap and few dangling bonds. First learned NEP potentials quenched them from the melt at about 4 K/ps and a chosen density, with springs against gas molecules, and the learned PET-MAD-S 1.6 annealed those. r²SCAN then aged each by keeping whichever of over 100 local disturbances lowered it, and r²SCAN+rVV10 relaxed it to zero stress. Plain r²SCAN then relaxed its atoms once more. Each site is a random O atom of a cell. The film only relaxes about the defect, and isn't melted or annealed with it, so an impurity that was there during growth may be bonded otherwise. Our plane-wave PAW DFT code relaxed each charge at fixed volume and spin, first in r²SCAN (500 eV) from distorted starts and from the neighbouring charges' structures, and then in HSE06 (450 eV) from the best of those, at the k-point (¼, ¼, ¼), with Γ too for the band edges. Spin–orbit coupling and zero-point motion are left out. Charged cells have Kumagai and Oba's correction, and vertical levels that of Gake et al., both in our own code, with the film's dielectric constants from perturbation theory in r²SCAN, at Γ in one to three of its cells.", "known_error": "In our tests, mostly on vacancies, H and main-group guests in oxides and nitrides, a site's thermodynamic level in HSE06 moved by 0.05 eV in VASP at the same structures (root mean square), by 0.2 in a cell four times as large, and by 0.2 with 60% more starts, which moved a mean of six sites by 0.1. Most hardly moved, and a few by 1 eV or more. Those starts moved HSE06's vertical levels by 0.4 eV, and formation energies in both HSE06 and r²SCAN by 0.2, apart from two sites in Si₃N₄. Where we compared them, HSE06's gaps of such cells lay from about 1.5 eV under measured ones (SiO₂ and AlN) to about 1 over (Nb₂O₅), so whether a level near an edge is in a real film's gap isn't settled.", "check_against_measurements": "We found no measured level of an identified defect in an amorphous nitride. In HSE06, eleven vertical levels in amorphous oxides were 0.9 eV from measured absorption, photoemission and detrapping energies (root mean square), which misses our bar of 0.6, though an absorption also has the attraction that these leave out. The error in a change was 1.2 eV, against 2.1 for predicting none. HSE06's thermodynamic levels in two silicate glasses failed against redox potentials in melts: under 80% of pairs were in order, and changes were worse than predicting none. A melt compensates each charge and these cells don't, and the errors follow the defect's charge, by about 1 eV for each unit.", "warnings": ["Some of these results are doubtful; see the notes after them."], "definitions": "A level is the Fermi level at which two relaxed charges are equal in energy, whatever barrier lies between them. A vertical level keeps the atoms of its first charge, and has no attraction between electron and hole. Each method's edges are its own highest filled and lowest empty levels of the same cell with nothing added. They can be tail states, and they and the film's own traps can lie on the miscoordinated atoms that a fast quench leaves. U is the level at which a charge gains an electron less that at which it loses one. It is given only at sites where every carrier is on or beside the defect, so its mean needn't be the difference of the mean levels. A carrier counts as spread if under about half of it lies in a sphere of 15 atoms' volume. So small a cell can't hold a shallow, hydrogen-like state. A state with no unpaired electron is spin-restricted. Each method has its own state of each charge, which is the lowest that it found, except that one with a spread carrier has to be 0.7 eV lower to count, and one with a carrier trapped elsewhere 0.5 eV. Charges that weren't tried can be lower, as the film itself can trap further carriers. A bond is any contact within 0.45 Å of the covalent radii's sum that no third atom bridges at over 80°. Formation energies have the Fermi level at the method's own valence edge, and exchange atoms with H₂ molecules and O₂ molecules. They leave out what the glass itself gained, where undoing the defect shows a gain. An atom's spin or share is that in its Voronoi cell.", "charges_tried": ["+1", "0", "−1"], "site": "1 of 6", "place_angstrom": [6.07, 8.76, 1.37], "bonds_of_the_O_that_was_there_in_r2scan": "Si at 1.62, Si at 1.63 Å", "the_host_cells_atoms_by_number_of_bonds_in_r2scan": {"N": {"3": 20}, "O": {"2": 50}, "Si": {"4": 40}}, "structure_before_relaxing_made_from_the_r2scan_host": {"lattice_angstrom": [[11.574, -0.04, 0.203], [-0.044, 11.236, -0.075], [0.204, -0.074, 11.599]], "positions_angstrom": {"N1": [2.67, 6.9, 1.96], "N2": [1.54, 3.91, 9.04], "N3": [3.67, 4.65, 10.01], "N4": [10.98, 0.37, 2.3], "N5": [0.62, 5.3, 3.11], "N6": [0.27, 7.25, 7.81], "N7": [1.15, 5.14, 0.28], "N8": [6.5, 8.74, 4.16], "N9": [10.29, 5.96, 1.54], "N10": [2.75, 3.07, 4.61], "N11": [1.92, 1.65, 2.44], "N12": [7.87, 10.14, 11.27], "N13": [1.7, 2.28, 6.72], "N14": [1.36, 7.11, 5.52], "N15": [8.42, 1.54, 7.54], "N16": [3.26, 4.47, 2.18], "N17": [1.49, 9.8, 2.0], "N18": [11.43, 2.34, 4.51], "N19": [8.1, 7.32, 2.9], "N20": [2.43, 0.16, 0.03], "O21": [5.03, 6.6, 9.18], "O22": [5.14, 10.23, 11.0], "O23": [9.09, 9.21, 4.62], "O24": [10.49, 8.68, 2.41], "O25": [7.11, 7.86, 7.9], "O26": [2.79, 9.64, 9.6], "O27": [0.71, 4.52, 5.67], "O28": [4.56, 1.7, 6.12], "O29": [4.95, 10.43, 5.58], "O30": [8.1, 6.98, 5.73], "O31": [11.71, 1.29, 11.48], "O32": [6.52, 8.1, 10.41], "O33": [8.93, 1.25, 0.52], "O34": [4.67, 2.24, 2.72], "O35": [6.33, 2.94, 8.44], "O36": [5.36, 6.6, 2.75], "O37": [9.65, 4.29, 3.81], "O38": [0.66, 7.75, 0.39], "O39": [8.67, 1.97, 4.79], "O40": [6.57, 4.82, 10.17], "O41": [9.39, 6.57, 8.12], "O42": [7.19, 5.27, 7.56], "O43": [3.96, 11.08, 2.03], "O44": [10.72, 8.95, 6.55], "O45": [6.19, 0.11, 3.42], "O46": [8.95, 7.99, 0.44], "O47": [11.11, 3.14, 2.02], "O48": [4.96, 9.07, 8.33], "O49": [9.83, 3.55, 6.44], "O50": [6.29, 0.99, 0.99], "O51": [2.81, 6.11, 7.8], "O52": [3.79, 3.86, 7.25], "O53": [8.78, 3.76, 8.95], "O54": [-0.03, 10.13, 4.14], "O55": [10.63, 6.48, 5.3], "O56": [3.46, 11.07, 7.55], "O57": [9.87, 8.58, 9.67], "O58": [10.29, 10.28, -0.01], "O59": [2.61, 8.63, 7.2], "O60": [1.62, 1.22, 9.22], "O61": [2.36, 2.65, 11.34], "O62": [7.38, 11.01, 5.55], "O63": [10.97, 2.32, 8.45], "O64": [6.02, 0.39, 7.92], "O65": [7.38, 1.24, 10.1], "O66": [10.99, 6.29, 10.4], "O67": [3.18, 8.76, 0.27], "O68": [9.99, 0.11, 6.04], "O69": [4.81, 6.0, 0.34], "Si70": [4.82, 0.29, 6.83], "Si71": [9.46, 7.47, 1.89], "Si72": [10.55, 7.19, 9.12], "Si73": [10.32, 9.93, 5.36], "Si74": [7.99, 6.66, 7.31], "Si75": [7.72, 0.6, 11.55], "Si76": [11.48, 6.28, 0.26], "Si77": [3.31, 2.71, 6.21], "Si78": [10.71, 4.64, 2.61], "Si79": [1.83, 5.39, 1.9], "Si80": [1.97, 8.3, 1.23], "Si81": [9.33, 9.21, 11.08], "Si82": [0.55, 5.83, 4.74], "Si83": [7.03, 1.47, 8.54], "Si84": [4.16, 6.0, 1.83], "Si85": [5.09, 5.49, 10.39], "Si86": [9.56, 2.81, 7.87], "Si87": [7.22, 4.23, 8.8], "Si88": [0.19, 1.89, 2.67], "Si89": [10.39, 0.54, 0.69], "Si90": [3.44, 9.58, 8.15], "Si91": [3.52, 10.02, 10.98], "Si92": [2.18, 4.1, 10.68], "Si93": [6.43, 7.84, 2.67], "Si94": [6.4, 9.29, 11.47], "Si95": [2.42, 0.09, 1.76], "Si96": [11.45, 9.98, 2.73], "Si97": [1.88, 7.21, 7.16], "Si98": [5.89, 7.92, 8.93], "Si99": [1.03, 2.44, 8.3], "Si100": [5.31, 0.81, 2.28], "Si101": [11.34, 7.48, 6.39], "Si102": [2.99, 4.64, 8.42], "Si103": [8.55, 0.85, 5.99], "Si104": [1.13, 3.0, 5.26], "Si105": [1.7, 1.26, 10.84], "Si106": [8.04, 8.01, 4.49], "Si107": [6.23, 10.35, 4.61], "Si108": [3.19, 2.88, 2.95], "Si109": [9.87, 3.07, 4.88], "H110": [6.07, 8.76, 1.37]}}, "gap_in_hse06_ev": 5.95, "gap_in_r2scan_ev": 4.99, "levels": [{"charges": "+1/0", "above_valence_edge_in_hse06_ev": 2.55, "below_conduction_edge_in_hse06_ev": 3.4, "above_valence_edge_in_r2scan_ev": 1.85, "notes_on_hse06": ["Here the spin changes on the atoms beside the H, and hardly on the H itself."]}, {"charges": "0/−1", "above_valence_edge_in_hse06_ev": 4.04, "below_conduction_edge_in_hse06_ev": 1.91, "above_valence_edge_in_r2scan_ev": 3.36, "notes_on_hse06": ["Here the spin changes on the atoms beside the H, and hardly on the H itself."]}], "vertical_levels": [{"from_charge": "+1", "to_charge": "0", "above_valence_edge_in_hse06_ev": 3.95, "below_conduction_edge_in_hse06_ev": 2.0}, {"from_charge": "0", "to_charge": "+1", "above_valence_edge_in_hse06_ev": 0.84, "below_conduction_edge_in_hse06_ev": 5.11}, {"from_charge": "0", "to_charge": "−1", "above_valence_edge_in_hse06_ev": 5.31, "below_conduction_edge_in_hse06_ev": 0.64}], "u_by_charge_in_hse06_ev": {"0": 1.49}, "states_in_hse06": [{"charge": "+1", "unpaired_electrons": 0, "lowest_of_the_charges_tried_at_fermi_levels": "below 2.55 eV", "formation_energy_in_hse06_ev": 3.71, "formation_energy_in_r2scan_ev": 4.5, "correction_included_in_hse06_ev": 0.31, "bonds_of_the_added_H": "Si at 1.65, Si at 1.85 Å", "unpaired_electrons_tried_in_either_method": [0], "starts": {"HSE06": 1, "r²SCAN": 8}, "largest_force_ev_per_angstrom": 0.013, "relaxed_positions_of_atoms_that_moved_over_0.15_angstrom": {"Si94": [6.39, 9.39, 11.29]}}, {"charge": "0", "unpaired_electrons": 1, "carriers": "on or beside the defect", "lowest_of_the_charges_tried_at_fermi_levels": "above 2.55 eV and below 4.04 eV", "formation_energy_in_hse06_ev": 6.26, "formation_energy_in_r2scan_ev": 6.35, "bonds_of_the_added_H": "Si at 1.47 Å", "atoms_with_most_spin": [{"atom": "Si93", "spin": 0.54, "from_the_added_atom_angstrom": 2.4, "bonds": "O at 1.66, N at 1.76, N at 1.78 Å"}, {"atom": "H110", "spin": 0.14}], "other_minima": [{"uncorrected_energy_over_this_in_hse06_ev": 0.22, "unpaired_electrons": 1}], "unpaired_electrons_tried_in_either_method": [1], "starts": {"HSE06": 2, "r²SCAN": 18}, "largest_force_ev_per_angstrom": 0.01, "relaxed_positions_of_atoms_that_moved_over_0.15_angstrom": {"N19": [8.18, 7.21, 3.04], "O22": [4.99, 10.44, 10.73], "O25": [7.14, 7.87, 8.08], "O30": [8.11, 7.06, 5.86], "O32": [6.3, 8.19, 10.52], "O36": [5.38, 6.42, 2.88], "Si93": [6.48, 7.65, 2.77], "Si94": [6.22, 9.54, 11.36], "H110": [5.74, 9.35, 1.18]}}, {"charge": "−1", "unpaired_electrons": 0, "carriers": "on or beside the defect", "lowest_of_the_charges_tried_at_fermi_levels": "above 4.04 eV", "formation_energy_in_hse06_ev": 10.3, "formation_energy_in_r2scan_ev": 9.71, "correction_included_in_hse06_ev": 0.32, "bonds_of_the_added_H": "Si at 1.46 Å", "shortest_new_or_shortened_unbridged_contacts_between_the_films_cations": ["Si94–Si98 at 2.24 Å"], "unpaired_electrons_tried_in_either_method": [0, 2], "starts": {"HSE06": 1, "r²SCAN": 15}, "largest_force_ev_per_angstrom": 0.019, "relaxed_positions_of_atoms_that_moved_over_0.15_angstrom": {"N2": [1.74, 4.09, 9.05], "N3": [3.79, 5.09, 10.06], "N8": [6.5, 8.73, 4.31], "N12": [7.75, 9.91, 11.08], "N13": [1.76, 2.43, 6.77], "O21": [5.19, 6.83, 9.03], "O25": [7.16, 8.01, 7.67], "O26": [2.9, 9.69, 9.45], "O28": [4.64, 1.95, 6.25], "O29": [4.92, 10.7, 5.46], "O32": [6.04, 7.58, 11.23], "O33": [8.86, 1.03, 0.5], "O35": [6.36, 3.01, 8.61], "O36": [5.31, 6.57, 2.93], "O40": [6.69, 5.12, 10.17], "O48": [4.75, 9.02, 7.64], "O51": [2.87, 6.41, 7.8], "O52": [3.82, 4.16, 7.21], "O56": [3.41, 11.24, 7.44], "O59": [2.2, 8.9, 7.13], "O60": [1.6, 1.39, 9.25], "O63": [11.04, 2.56, 8.48], "O67": [3.08, 8.8, 0.16], "O69": [4.9, 5.64, 0.53], "Si70": [4.82, 0.46, 6.8], "Si75": [7.64, 0.39, 11.49], "Si77": [3.36, 2.92, 6.26], "Si85": [5.34, 6.05, 10.54], "Si90": [3.32, 9.7, 7.91], "Si92": [2.37, 4.27, 10.68], "Si93": [6.37, 7.81, 2.82], "Si94": [6.27, 9.06, 10.6], "Si97": [1.8, 7.34, 7.12], "Si98": [5.83, 8.23, 8.56], "Si99": [1.1, 2.66, 8.33], "Si102": [3.14, 4.96, 8.47], "H110": [6.01, 8.71, 1.73]}}], "notes_on_the_results": {"warnings": ["HSE06 often shares a hole between two O in silica, as at five of our six sites of Al there, where spin resonance finds it on one."]}}